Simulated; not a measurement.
{"defect": "a vacancy of O", "place": "2.1 Å from the electrode's outer plane at interface 1", "stack": "monoclinic HfO₂(001) between TiN(111) electrodes", "series": ["A vacancy of O (3-fold in the interior), in a stack of monoclinic HfO₂(001) between TiN(111) electrodes, by its depth", "A vacancy of O at the interface, for monoclinic HfO₂ between electrodes, by the electrode", "A vacancy of O (4-fold in the interior), in a stack of monoclinic HfO₂(001) between TiN(111) electrodes, by its depth"], "model": "The clean cell has 356 atoms and an area of 159 Å², with sides of 15.3 and 10.4 Å. It repeats the electrode and the oxide with no vacuum, so it's a shorted capacitor with two interfaces, whose outer planes of metal are 18.3 Å apart. The electrode is 7 atomic planes of rock-salt TiN(111), ending in Ti. It's strained by +2.5% and 0.0% in the plane, to fit the oxide, which has r²SCAN's lattice. The oxide has its exact formula, with no further oxygen for the electrode. From interface 1 to 2, its planes of 12 cations have 12, 24, 24, 24, 24, 24 and 12 O atoms before, between and after them. The learned potential PET-MAD annealed its faces from 2200 K, with springs that kept the electrode whole and the layers from mixing. r²SCAN took the lowest of 3 such stacks, tried 28 local disturbances on it (none of the last round lowered it by over 0.06 eV), and relaxed its atoms and period. It is one model, and a real interface has many structures.", "method": "Plane-wave PAW DFT, with waves that fade out about a cutoff of 510 eV and end at 561, a shifted 2×2×1 k-mesh and 0.2 eV of Gaussian smearing, extrapolated to none. The meta-GGA r²SCAN relaxed all the atoms. The screened hybrid HSE06, the meta-GGA LAK and the GGA PBEsol are single points on its structures. Each functional's last run had a search for lower electronic states, and a free spin unless a note says otherwise. A hybrid gives the oxide the widest gap of these, and is the least suited to the metal. The learned potential PET-MAD relaxed 8 starts at this site. r²SCAN relaxed 2 of the resulting forms. Before r²SCAN's lowest form was chosen, another learned potential relaxed 64 distortions of the best so far, which gave no new form to try. The lattice is the clean stack's. Every formation energy includes r²SCAN's step to a 4×4×1 mesh, which is +0.01 eV. The oxide's band edges are its bulk's in the same functional, lined up by the potential at its inner atoms. The cell is neutral, so any charge on the defect comes from the electrodes, whose Fermi level sets it. Every value is for this cell's 6.3 × 10¹³ defects per cm², with no correction to a lone defect. Inside the oxide that density favours smaller charges, lowers a positive defect's levels and raises a negative one's. No value has vibrations or temperature.", "known_errors": "Against 10 measured barriers for electrons, in stacks with stoichiometric interfaces, HSE06 was 1.34 eV off on average (42% of their size), mostly too low. That failed our check, as it did no better between like cases than predicting no change. Against 8 measured barriers for electrons, in stacks with oxidised interfaces, HSE06 was 0.80 eV off on average (25% of their size), mostly too low. That failed our check, as it did no better between like cases than predicting no change. A defect's shift of the barrier had the measured sign in 9 of 9 cases in HSE06, as a median over sites, though 7 of those medians were under 0.1 eV. No formation energy or size of a shift was checked. Where this model's barriers differ from a real gate's, a defect inside the oxide can take another charge there, and its energy differs by about its charge times that. In r²SCAN, doubling the cell's area (at one k-point) lowered the formation energies of charged defects inside the oxide by 0.07 to 0.21 eV in HfO₂ (four cases, averaging 3.5% of their mean size) and by 0.4 to 0.5 eV in SiO₂ (three, 23%). It moved two in amorphous Al₂O₃ by −0.1 and +0.7 eV, the second of which had rebuilt the small cell's glass, and two at an interface by up to 0.06 eV. A harder search, from other random starts, agreed within 0.02 eV in 22 of 23 sampled cases, and lowered one O vacancy in a glass by 1.4 eV (23%). Both used only PET-MAD. Further starts from another learned potential lowered 5 of 50 cases by over 0.1 eV, by a median of 0.4 eV (19%) and up to 4.8, and the method says whether this case had those. No search annealed, so a lower form can still be missed, above all in a glass.", "notes": ["In PBEsol the oxide's inner atoms hold a little charge at the Fermi level, in the tails of the electrode's states or in states of their own.", "In HSE06 the spins of far atoms differ from the clean stack's, which adds noise to that energy."], "conventions": "A formation energy exchanges atoms with O₂ molecules. Edges and peaks count from the Fermi level, and the near atoms' places from the defect, with z rising through the oxide from interface 1 to 2. The barrier runs from the Fermi level to the oxide's conduction edge. The bands' shift fades towards a far electrode because the two are shorted. The barrier's shift follows that of the bands back to the nearer interface, and a positive one raises the electrode's effective work function. A peak is one in the density of Kohn–Sham states on the oxide's atoms near the defect, between −5 and +2.8 eV, and isn't a charge transition level. An orbital of both spins that lay wholly on those atoms would count as two states. The energy of moving this site's O atom elsewhere is the vacancy's formation energy plus that of the O in its new place, in a separate cell with r²SCAN's structure, so the two don't interact. A negative scavenging energy means that the electrode's interior would take it. An O that is added at the interface often takes another's site and pushes that one along it or into the oxide, so its energy depends on this model's structure.", "the_site_in_the_clean_stack_in_r²SCAN": [{"atom": "O150", "bonds_angstrom": ["Hf 1.99", "Hf 2.00", "Ti 2.04"], "bader_charge": -1.35}], "formation_energy_eV": {"HSE06": 5.67, "LAK": 5.78, "r²SCAN": 5.99, "PBEsol": 5.84}, "scavenging_energies_eV": {"on an inner site of the electrode's N, which is pushed towards the interface or into it": {"HSE06": 5.86, "LAK": 5.9, "r²SCAN": 5.92, "PBEsol": 5.68}, "in a vacancy of N that the electrode already has": {"HSE06": 1.35, "LAK": 1.08, "r²SCAN": 1.15, "PBEsol": 1.28}}, "moving_its_O_to_the_nearer_interface_eV": {"HSE06": 0.61, "LAK": 0.62, "r²SCAN": 0.65, "PBEsol": 0.72}, "electron_barrier_of_the_clean_interface_eV": {"HSE06": 0.73, "LAK": 0.58, "r²SCAN": 0.5, "PBEsol": 0.34}, "shift_of_that_barrier_eV": {"HSE06": -0.04, "LAK": -0.04, "r²SCAN": -0.04, "PBEsol": -0.04}, "agreement_of_the_functionals": {"formation_energy": "the same sign in all, with a spread of 0.32 eV, or 5% of its mean size", "shift_of_the_barrier": "the same sign in all, with a spread of 0.00 eV"}, "relaxed_structure": {"r²SCAN": {"bonds_angstrom": {"Hf162": {"O167": 1.99, "O172": 2.11, "O186": 2.14, "Ti139": 2.98, "Ti134": 3.07, "Ti138": 3.67}, "Hf156": {"O168": 2.0, "O174": 2.09, "O144": 2.26, "O180": 2.45, "O186": 2.56, "Ti134": 2.94}, "Ti134": {"N114": 2.05, "N117": 2.14, "N113": 2.16, "Hf156": 2.94, "Hf162": 3.07}}, "distances_across_the_vacancy_angstrom": {"Hf156–Ti134": {"now": 2.94, "clean": 3.0}, "Hf162–Ti134": {"now": 3.07, "clean": 3.32}, "Hf162–Hf156": {"now": 3.24, "clean": 3.76}}, "new_bonds_between_host_atoms_angstrom": {"Hf156–O186": 2.56}, "broken_bonds_angstrom": {"Hf162–O177": 2.86}, "largest_move_of_a_host_atom_angstrom": {"within 5 Å": 0.69, "beyond": 0.27}, "near_atoms_angstrom": {"Hf162": [0.84, 1.36, 0.48], "Hf156": [-1.52, -0.87, 0.43], "Ti134": [-0.19, -0.03, -2.06], "O186": [-0.05, 0.35, 2.14], "O168": [-0.57, -2.48, 1.13], "O167": [-0.51, 2.68, 1.14], "O172": [2.45, 0.57, 1.58], "O174": [-2.6, 0.48, 1.59], "O142": [2.88, -1.89, -0.9], "O178": [2.28, -2.02, 1.89], "Hf196": [1.42, -0.67, 3.24], "Ti138": [2.86, -0.17, -2.17], "Ti139": [1.42, 2.48, -2.22], "N117": [1.32, -0.95, -3.26], "N114": [-0.18, 1.62, -3.28], "Ti135": [-1.71, 2.47, -2.14], "Hf191": [-1.4, 1.9, 2.89], "O144": [-3.17, -1.92, -0.69], "N113": [-1.7, -0.99, -3.26], "O180": [-2.91, -2.11, 2.01]}}}, "electrons": {"HSE06": {"oxide_edges_nearest_the_defect_in_the_clean_stack_eV": {"valence": -4.95, "conduction": 0.74}, "those_edges_as_the_layer_of_defects_shifts_them_eV": {"valence": -4.94, "conduction": 0.74}, "peaks_that_it_adds_in_that_gap": [{"eV": -2.64, "state": "filled", "states_on_the_near_atoms": 0.8, "mostly_on": ["Hf162", "Hf156"]}, {"eV": -0.93, "state": "filled", "states_on_the_near_atoms": 0.6, "mostly_on": ["Hf162", "Hf156"]}], "bader_electrons_gained_by_the_electrode": -0.04, "bader_charges": {"Hf162": 1.36, "Hf156": 1.57, "Ti134": 1.16}, "their_changes_from_the_clean_stack": {"Hf162": -0.89, "Hf156": -0.52, "Ti134": -0.28}, "spin_on_the_near_atoms_muB": 0.25, "shift_of_the_oxide's_bands_eV_by_distance_from_that_interface": {"4 Å": 0.0, "7 Å": -0.03, "9 Å": -0.02, "12 Å": -0.01, "15 Å": 0.0}}, "LAK": {"oxide_edges_nearest_the_defect_in_the_clean_stack_eV": {"valence": -4.22, "conduction": 0.59}, "those_edges_as_the_layer_of_defects_shifts_them_eV": {"valence": -4.21, "conduction": 0.59}, "peaks_that_it_adds_in_that_gap": [{"eV": -2.33, "state": "filled", "states_on_the_near_atoms": 0.8, "mostly_on": ["Hf162", "Hf156"]}, {"eV": -0.71, "state": "filled", "states_on_the_near_atoms": 0.6, "mostly_on": ["Hf162", "Hf156"]}], "bader_electrons_gained_by_the_electrode": -0.21, "bader_charges": {"Hf162": 1.21, "Hf156": 1.5, "Ti134": 1.25}, "their_changes_from_the_clean_stack": {"Hf162": -0.99, "Hf156": -0.56, "Ti134": -0.24}, "spin_on_the_near_atoms_muB": 0.05, "shift_of_the_oxide's_bands_eV_by_distance_from_that_interface": {"4 Å": 0.0, "7 Å": -0.03, "9 Å": -0.02, "12 Å": -0.01, "15 Å": 0.0}}, "r²SCAN": {"oxide_edges_nearest_the_defect_in_the_clean_stack_eV": {"valence": -4.08, "conduction": 0.5}, "those_edges_as_the_layer_of_defects_shifts_them_eV": {"valence": -4.08, "conduction": 0.5}, "peaks_that_it_adds_in_that_gap": [{"eV": -2.15, "state": "filled", "states_on_the_near_atoms": 0.8, "mostly_on": ["Hf162", "Hf156"]}, {"eV": -0.63, "state": "filled", "states_on_the_near_atoms": 0.6, "mostly_on": ["Hf162", "Hf156"]}], "bader_electrons_gained_by_the_electrode": -0.06, "bader_charges": {"Hf162": 1.28, "Hf156": 1.51, "Ti134": 1.14}, "their_changes_from_the_clean_stack": {"Hf162": -0.88, "Hf156": -0.52, "Ti134": -0.27}, "spin_on_the_near_atoms_muB": 0.0, "shift_of_the_oxide's_bands_eV_by_distance_from_that_interface": {"4 Å": 0.0, "7 Å": -0.03, "9 Å": -0.02, "12 Å": -0.01, "15 Å": 0.0}}, "PBEsol": {"oxide_edges_nearest_the_defect_in_the_clean_stack_eV": {"valence": -3.63, "conduction": 0.35}, "those_edges_as_the_layer_of_defects_shifts_them_eV": {"valence": -3.62, "conduction": 0.35}, "peaks_that_it_adds_in_that_gap": [{"eV": -1.88, "state": "filled", "states_on_the_near_atoms": 0.7, "mostly_on": ["Hf162", "Hf156"]}, {"eV": -0.52, "state": "filled", "states_on_the_near_atoms": 0.6, "mostly_on": ["Hf162", "Hf156"]}], "bader_electrons_gained_by_the_electrode": 0.05, "bader_charges": {"Hf162": 1.31, "Hf156": 1.49, "Ti134": 1.02}, "their_changes_from_the_clean_stack": {"Hf162": -0.78, "Hf156": -0.47, "Ti134": -0.29}, "spin_on_the_near_atoms_muB": 0.0, "shift_of_the_oxide's_bands_eV_by_distance_from_that_interface": {"4 Å": 0.0, "7 Å": -0.02, "9 Å": -0.01, "12 Å": -0.01, "15 Å": 0.0}}}, "run_times": ["search of the defect's forms with the learned potential PET-MAD, 5 runs (355 to 357 atoms): 167 to 572 s each on 16 vCPUs (AMD EPYC).", "relaxation with r²SCAN, 21 runs (355 to 357 atoms): 173 to 5,204 s each on 32 vCPUs (AMD EPYC, Intel Xeon).", "single point with r²SCAN, 6 runs (355 to 357 atoms): 1,857 to 3,503 s each on 32 vCPUs (AMD EPYC).", "relaxations with a learned potential, and not DFT, 5 runs (355 to 357 atoms): 9 to 14 s each on one shared H100.", "single point with r²SCAN, 3 runs (356 to 357 atoms): 125 to 140 s each on one H200.", "single point with r²SCAN, 3 runs (355 to 357 atoms): 113 to 131 s each on one H100.", "single point with HSE06, 6 runs (355 to 357 atoms): 1,404 to 3,213 s each on one H200.", "single point with LAK, 6 runs (355 to 357 atoms): 3,056 to 7,056 s each on 32 vCPUs (AMD EPYC).", "single point with PBEsol, 6 runs (355 to 357 atoms): 675 to 1,166 s each on 32 vCPUs (AMD EPYC, Intel Xeon).", "survey of an interstitial's places with the learned potential PET-MAD, 2 runs (357 atoms): 228 to 488 s each on 16 vCPUs (AMD EPYC).", "run in the DFT code that needed a larger machine (356 atoms): 721 s on 60 vCPUs (Intel Xeon)."]}